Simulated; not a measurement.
{"formula": "BaAlSiH", "space_group": "P3m1", "property": "Seebeck coefficient against doping and temperature", "of": {"carriers": "holes"}, "method": {"name": "Boltzmann equation at a constant relaxation time, on HSE06's bands with spin–orbit coupling, as our own script fitted them to its levels and r²SCAN's", "program": "The DFT code and BoltzTraP2 26.3.1", "known_error": "In our tests on 16 doped crystals with gaps under 1 eV in r²SCAN, it missed 66 measured coefficients by 20 μV/K in the median, and nine in ten by under 70."}, "notes": ["BoltzTraP2 interpolated the bands from 403 k-points that symmetry leaves distinct, and misses further points near the edges by about 2 meV.", "Each mass is that of one parabolic band with as many holes and the same conductivity or Seebeck coefficient. Those are of the holes alone, and count the undoped crystal's own among them.", "The values without an axis are for grains of all orientations side by side.", "While one sign of carrier conducts, the coefficient depends on how the relaxation time changes with energy, and not on its length. The second set of values has scattering in proportion to the density of states, which in doped crystals missed measurements by more, nearly always falling short, and sometimes had the wrong sign.", "Doping only moves the Fermi level in the static crystal's bands, which is crude at 10²¹ per cm³. Phonon drag and polarons are left out, and whether the crystal can be so doped or so heated isn't calculated."], "caution": "Some of these results are doubtful; see the notes after them.", "values": {"net_doping_per_cm3": [1e+18, 1e+19, 1e+20, 1e+21], "seebeck_coefficient_microvolt_per_K": {"300 K": [503, 308, 140, 61], "600 K": [626, 429, 245, 123], "900 K": [667, 516, 325, 170]}, "seebeck_coefficient_with_scattering_by_density_of_states_microvolt_per_K": {"300 K": [448, 254, 87, -3], "600 K": [541, 344, 158, 21], "900 K": [557, 406, 215, 56]}, "seebeck_coefficient_by_axis_microvolt_per_K": {"a": {"300 K": [504, 309, 142, 58], "600 K": [626, 430, 245, 117], "900 K": [663, 513, 322, 165]}, "c": {"300 K": [498, 303, 131, 76], "600 K": [623, 427, 246, 149], "900 K": [688, 530, 341, 192]}}, "conductivity_over_relaxation_time_1e18_per_ohm_m_s": {"300 K": [0.039, 0.38, 3.7, 34], "600 K": [0.036, 0.36, 3.5, 32], "900 K": [0.034, 0.32, 3.2, 28]}, "conductivity_over_relaxation_time_by_axis_1e18_per_ohm_m_s": {"a": {"300 K": [0.048, 0.47, 4.5, 44], "600 K": [0.045, 0.45, 4.4, 39], "900 K": [0.042, 0.4, 3.9, 34]}, "c": {"300 K": [0.021, 0.2, 1.9, 16], "600 K": [0.018, 0.18, 1.8, 16], "900 K": [0.017, 0.17, 1.7, 16]}}, "undoped_seebeck_coefficient_microvolt_per_K": {"600 K": -383, "900 K": -288}, "undoped_seebeck_coefficient_with_scattering_by_density_of_states_microvolt_per_K": {"600 K": -272, "900 K": -337}, "undoped_seebeck_coefficient_by_axis_microvolt_per_K": {"a": {"600 K": -407, "900 K": -299}, "c": {"600 K": -236, "900 K": -226}}, "undoped_conductivity_over_relaxation_time_1e18_per_ohm_m_s": {"600 K": 0.00013, "900 K": 0.011}, "undoped_conductivity_over_relaxation_time_by_axis_1e18_per_ohm_m_s": {"a": {"600 K": 0.00017, "900 K": 0.015}, "c": {"600 K": 5.6e-05, "900 K": 0.0053}}, "undoped_carriers_of_each_sign_per_cm3": {"600 K": 1300000000000000.0, "900 K": 1.1e+17}, "fermi_level_below_the_valence_band_top_eV": {"300 K": [-0.09, -0.03, 0.06, 0.25], "600 K": [-0.24, -0.11, 0.02, 0.22], "900 K": [-0.42, -0.24, -0.05, 0.17]}, "conductivity_mass_in_electron_masses": {"300 K": [0.73, 0.74, 0.77, 0.82], "600 K": [0.78, 0.78, 0.79, 0.89], "900 K": [0.87, 0.87, 0.89, 1.0]}, "seebeck_mass_in_electron_masses": {"300 K": [1.1, 1.1, 1.2, 2.1], "600 K": [1.4, 1.4, 1.5, 2.3], "900 K": [1.8, 1.9, 1.9, 2.5]}, "highest_power_factor_over_relaxation_time_1e10_W_per_m_K2_s": {"300 K": 13, "600 K": 48, "900 K": 81}, "doping_at_that_power_factor_per_cm3": {"300 K": 1e+21, "600 K": 1e+21, "900 K": 1e+21}, "seebeck_coefficient_at_that_power_factor_microvolt_per_K": {"300 K": 61, "600 K": 123, "900 K": 170}, "with_a_coefficient_of_at_least_100_microvolt_per_K": {"highest_power_factor_over_relaxation_time_1e10_W_per_m_K2_s": {"300 K": 8.8}, "doping_at_that_power_factor_per_cm3": {"300 K": 2e+20}, "seebeck_coefficient_at_that_power_factor_microvolt_per_K": {"300 K": 100}}, "gap_of_these_bands_eV": 1.18}, "structure": {"cell": {"a": 4.318, "c": 5.257}, "sites": [["Ba", "1a", 0, 0, 0], ["Al", "1b", "1/3", "2/3", 0.4622], ["Si", "1c", "2/3", "1/3", 0.5419], ["H", "1b", "1/3", "2/3", 0.1338]], "relaxed_in": "r²SCAN", "starting_structure": "a calculated one from the Materials Project"}, "ground_state": {"method": "r²SCAN", "program": "dft", "energy_above_hull_meV_per_atom": 0, "magnetic_order": "none"}, "notes_on_the_results": {"notes": ["The bands are r²SCAN's, corrected by a fit to HSE06's own levels at 65 k-points. Near the edges the fit misses a point that is left out of it by about 2 meV, on average.", "The bands have a gap of 1.18 eV, against a gap of 0.95 eV in r²SCAN with spin–orbit coupling.", "Within 0.3 eV of their top, the valence bands have maxima at a point near k = (0.03, 0, 0.5) (one valley, in one spin–orbit branch), at a point near k = (0.02, 0.02, 0.5) (one valley, in one spin–orbit branch, 0.02 eV lower), at A (one valley, 0.10 eV lower) and at a point near k = (0.26, 0.08, 0.18) (12 valleys, in one spin–orbit branch, 0.29 eV lower). Here k is in the reciprocal axes of the conventional cell. Valleys with a barrier of under 15 meV between them count as one. Where the coupling parts the spins, a valley that is named for a point may lie beside it.", "The undoped crystal's own electrons and holes change the coefficient by 10 μV/K or more up to 10¹⁸ per cm³ at 900 K, and the second set's often at heavier doping and lower temperature too. Those values hang on the gap, and on giving electrons and holes the same relaxation time.", "The undoped values hang on the gap, and the coefficient above all on the assumption that electrons and holes have the same relaxation time. At 600 K they hold only for a perfect crystal, since a real one's defects can outnumber so few carriers. At 600 K the coefficient can be tens of μV/K off, since the sums count no state over 18 kT from the Fermi level. At 300 K the gap is too wide for the sums to give them.", "The highest power factor is sought among the dopings of 10¹⁷ to 10²¹ per cm³ that give the coefficient the carriers' own sign, and leave the Fermi level within 0.5 eV of the gap. At 300, 600 and 900 K it is still rising at one of those limits. At 300 K its coefficient is under 100 μV/K in size, so the carriers' own conduction of heat would leave a poor thermoelectric.", "The remaining notes are on the crystal's structure and ground state.", "At its size, the gap in r²SCAN is typically 20 to 40% too narrow, by our tests, and can be under half the real one."]}, "run_times": {"this_property": ["r²SCAN+SOC single point with band energies, 3 runs (4 atoms, 135 k-points): from 11 s (bands at 17 k-points) to 14 s (bands at 60 k-points) on 4 vCPUs (Intel Xeon), summing to 37 s.", "r²SCAN+SOC single point with band energies, 2 runs (4 atoms, 135 k-points): 19 s (bands at 207 k-points) and 26 s (bands at 182 k-points) on 16 vCPUs (Intel Xeon).", "Gaussian-process model of a hybrid's correction to the bands, 3 runs: 2 s each on 4 vCPUs (AMD EPYC), summing to 6 s.", "HSE06+SOC single point with band energies, 2 runs (4 atoms, 100 k-points, light settings): 48 s (bands at 20 k-points) and 82 s (bands at 28 k-points) on 16 vCPUs (Intel Xeon).", "BoltzTraP2, band interpolation and Boltzmann transport (4 atoms, 8 bands, 403 irreducible k-points): 47 s on 4 vCPUs (AMD EPYC).", "BoltzTraP2, band interpolation and search for valleys (4 atoms, 8 bands, 403 irreducible k-points): 43 s on 4 vCPUs (AMD EPYC).", "Together these used 56 vCPU-minutes."]}}